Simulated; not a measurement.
{"formula": "HfS2Br2", "space_group": "P-1", "property": "orbital make-up of the electronic states", "method": {"name": "r²SCAN+rVV10, with Löwdin's projections of the states", "program": "our DFT code", "known_error": "In our tests on 61 crystals, our DFT code and VASP agreed within 0.05 eV on a centre and 1 point on a share nine times in ten, but another choice of orbitals often changes a share by 10 to 60% of itself, and typically moves a centre by 0.1 eV, or by 0.3 for an early metal's d and 0.7 for a metal's p."}, "notes": ["Our DFT code projects the states on free atoms' orbitals, made orthogonal by Löwdin's method, and our own script averages over energy, so counts and shares are approximate.", "A shell's centre is the mean energy of the middle 80% of its filled states, over all its element's atoms, and its marks are the means around their 10% and 90% points. Its count includes its share of the bonds, so a formally empty shell has one too.", "Energies are from the valence-band top, and states are counted down to −17 eV. A shell may have gaps between its marks, so its centre is a mean and needn't be a level. Weight in a distant band can pull a mark far out, and the centre too.", "The shares of the highest filled and the lowest empty state are means over any states that are degenerate with them. Those within 0.3 eV can differ, since a flatter band nearby can outweigh that state.", "The rest of the states lies in shells that aren't named, such as most elements' outer s, or in no orbital, as between the atoms. Most metals' empty p shells aren't projected on, so their neighbours' counts and shares take in part of that weight.", "These states are calculated without spin–orbit coupling, which would split Br 4p and Hf 5d.", "The remaining notes are on the crystal's structure and ground state.", "The gap in r²SCAN+rVV10 is typically 20 to 30% too narrow, by our tests."], "structure": {"cell": {"a": 6.693, "b": 6.856, "c": 7.193, "alpha": 67.36, "beta": 68.14, "gamma": 60.89}, "sites": [["Hf", "2i", 0.1382, 0.2202, 0.0016], ["S", "2i", 0.0618, 0.583, 0.6925], ["S", "2i", 0.2386, 0.4668, 0.1187], ["Br", "2i", 0.1799, 0.9835, 0.7566], ["Br", "2i", 0.4077, 0.8458, 0.243]], "relaxed_in": "r²SCAN+rVV10", "starting_structure": "a calculated one from the Open Quantum Materials Database"}, "values": {"filled_shells": {"Hf 5d": {"electrons_per_atom": 2.7, "centre_eV": null, "lower_mark_eV": null, "upper_mark_eV": -0.8}, "S 3p": {"electrons_per_atom": 4.2, "centre_eV": -3.21, "lower_mark_eV": null, "upper_mark_eV": -0.6}, "Br 4p": {"electrons_per_atom": 5.3, "centre_eV": -2.71, "lower_mark_eV": -4.5, "upper_mark_eV": -1.3}}, "shares_within_0.3_eV_of_the_valence_band_top_percent": {"S 3p": 74, "Hf 5d": 13, "Br 4p": 11, "the rest": 2}, "shares_within_0.3_eV_of_the_conduction_band_bottom_percent": {"Hf 5d": 72, "S 3p": 13, "Br 4p": 10, "the rest": 6}, "shares_of_the_highest_filled_state_percent": {"S 3p": 73, "Br 4p": 16, "Hf 5d": 10, "the rest": 1}, "shares_of_the_lowest_empty_state_percent": {"Hf 5d": 76, "S 3p": 11, "Br 4p": 7, "the rest": 6}}, "ground_state": {"method": "r²SCAN+rVV10", "program": "our DFT code", "energy_above_hull_meV_per_atom": 18, "magnetic_order": "none"}, "notes_on_the_results": {"notes": ["Part of Hf 5d lies far down, among the s bands, which pull its lower mark down to −12.8 eV, and can pull its centre too, which comes out at −3.83 eV, so neither is given as a value.", "Part of S 3p lies far down, among the s bands, which pull its lower mark down to −6.5 eV, so that isn't given as a value."]}, "run_times": {"this_property": ["Our DFT code, r²SCAN+rVV10 single point with density of states (10 atoms, 100 k-points, 900-point k-mesh for the density of states): 76 s on 16 vCPUs (Intel Xeon)."]}}